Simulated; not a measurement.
{"material": "amorphous Sb₃₅Ge₂₅Se₄₀", "nominal_atomic_percent": {"Ge": 25.0, "Sb": 35.0, "Se": 40.0}, "how_its_cells_were_made": "A learned potential (a NEP) cooled 6 melts of about 100 atoms (starting temperature 1200 K) at 0.7 K/ps, under 0.3 GPa, and another, PET-MAD, annealed them. VASP, in r²SCAN+rVV10 without spin, then relaxed each glass's atoms and volume at 0 K. The melts were cooled under a load, which was chosen to bring six trial glasses near their measured densities. So fast a quench leaves more disorder than a real glass has, and the composition may really crystallise or unmix.", "cell": "Number 5 of 6. One cell's values scatter about the glass's.", "atoms_in_the_cell": {"Ge": 24, "Sb": 34, "Se": 39}, "structure": {"method": "A learned potential's quench, last relaxed in r²SCAN+rVV10 by our DFT code.", "cubic_cell_side_angstrom": 14.064, "positions_angstrom": {"Ge": [[4.54, 7.11, 1.08], [11.88, 7.68, 2.54], [5.84, 10.14, 9.37], [4.77, 9.19, 7.19], [8.91, 12.02, 4.79], [0.3, 9.92, 0.13], [9.02, 5.56, 1.75], [10.2, 11.53, 6.82], [9.74, 2.07, 10.77], [11.65, 9.71, 5.94], [5.93, 0.14, 10.76], [7.61, 1.6, 9.54], [7.27, 4.65, 0.27], [6.81, 7.73, 12.49], [2.94, 12.26, 13.62], [2.31, 7.36, 9.09], [5.25, 13.15, 14.06], [7.23, 5.11, 7.59], [11.65, 10.01, 3.45], [8.29, 8.56, 7.27], [8.57, 4.17, 4.51], [0.72, 12.14, 3.92], [13.4, 6.82, 10.63], [0.53, 1.14, 8.65]], "Sb": [[1.76, 1.45, 1.87], [0.67, 13.76, 13.87], [1.11, 2.98, 5.59], [13.41, 1.67, 3.59], [11.55, 9.71, 10.71], [10.28, 13.54, 10.53], [13.21, 11.93, 1.73], [12.92, 12.76, 11.39], [8.42, 1.23, 7.03], [10.12, 2.95, 13.28], [1.52, 3.04, 10.29], [2.6, 7.7, 13.35], [10.44, 13.04, 1.37], [4.74, 11.21, 3.7], [10.9, 13.99, 7.81], [6.43, 12.72, 5.5], [2.07, 0.41, 6.52], [4.63, 2.14, 12.1], [12.27, 5.4, 4.01], [12.53, 2.37, 7.5], [9.0, 10.39, 13.9], [4.52, 8.17, 11.12], [9.67, 0.31, 3.79], [1.31, 9.61, 4.9], [4.03, 3.6, 7.87], [13.53, 5.62, 13.0], [1.83, 5.62, 2.75], [13.2, 2.98, 11.87], [9.59, 3.92, 6.96], [6.78, 0.41, 3.21], [5.21, 5.17, 5.67], [2.96, 13.63, 3.67], [11.48, 3.85, 9.73], [4.19, 12.46, 9.52]], "Se": [[4.76, 1.36, 0.54], [10.44, 7.09, 0.65], [3.14, 3.61, 4.01], [8.19, 6.42, 3.79], [6.63, 8.24, 0.77], [5.0, 4.73, 0.95], [13.39, 13.44, 5.32], [2.03, 5.16, 13.0], [6.57, 8.74, 5.58], [11.05, 7.06, 10.44], [8.3, 9.37, 11.61], [3.31, 7.3, 6.79], [10.42, 7.73, 6.62], [4.06, 5.86, 10.07], [0.41, 5.76, 8.75], [8.45, 10.68, 8.35], [10.04, 3.56, 2.71], [4.54, 1.16, 7.24], [7.56, 7.07, 8.96], [0.54, 6.25, 4.92], [6.3, 3.69, 9.43], [0.01, 9.15, 10.73], [7.73, 5.54, 12.17], [3.83, 7.56, 3.28], [13.8, 9.63, 6.98], [0.07, 8.04, 1.74], [9.22, 10.18, 3.24], [2.5, 0.86, 11.43], [7.7, 2.32, 14.01], [6.54, 12.14, 1.75], [11.57, 0.9, 0.06], [7.05, 12.99, 12.5], [2.69, 10.41, 1.05], [13.43, 4.14, 2.07], [0.19, 12.89, 9.21], [3.26, 10.91, 6.19], [3.29, 11.08, 11.56], [6.49, 3.07, 4.5], [11.49, 10.24, 13.32]]}}, "density": {"method": "The volume that VASP's r²SCAN+rVV10 gave after the learned potential's quench.", "known_error": "It was about 4% under the measured density in 32 chalcogenide glasses and films.", "g_per_cm3": 5.35}, "thermal_conductivity": {"method": "Calculated by the harmonic theory of Allen and Feldman, in r²SCAN+rVV10 without spin, by our plane-wave PAW DFT code. That relaxed the cell's atoms again at its volume, to 0.003 eV/Å, and found its force constants by perturbation theory, at 300 eV and Γ. They were interpolated to 4×4×4 wavevectors. The long-ranged forces of the Born charges are left out in this cell, where the filled and empty levels at that k-point, which may be a defect's, lie within 0.5 eV, and the levels there are smeared by 0.05 eV. A mode's diffusivity sums its couplings to the others by the heat flux, and we gave that sum's delta function a Gaussian's standard deviation of 0.38 meV, which is four spacings of the lower half of the modes. The modes have Bose–Einstein statistics, and the structure is frozen at every temperature. Anharmonicity, the long free paths of sound waves, any electrons' heat and a film's interfaces are left out.", "known_error": "It usually reads low, and it failed its check on changes. For about 35 chalcogenide glasses and films at room temperature, it gave a median of about 0.75 of the measured value, and 0.6 to 1.15 for eight in ten. Most bulk selenides read about 0.7, as did Ge₂Sb₂Te₅, the best-measured film, while one laboratory's films and two Te-rich glasses mostly read high. It followed the changes among bulk Ge–Ga–Se glasses, but among like tellurides it did worse than assuming none. Other temperatures are unchecked, and many such glasses soften or crystallise below 600 K.", "at_300_k_w_per_m_k": 0.17, "along_x_y_and_z_at_300_k_w_per_m_k": [0.185, 0.168, 0.158], "by_temperature_w_per_m_k": {"100 K": 0.158, "150 K": 0.165, "200 K": 0.168, "250 K": 0.17, "300 K": 0.17, "400 K": 0.171, "500 K": 0.172, "600 K": 0.172}}, "run_times": ["r²SCAN+rVV10 relaxation, perturbation theory and Allen–Feldman sums in our DFT code (97 atoms): 598 s on 16 vCPUs (AMD EPYC)."]}